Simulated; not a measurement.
{"material": "amorphous Fe₈₅B₁₀Co₅", "nominal_atomic_percent": {"B": 10.0, "Co": 5.0, "Fe": 85.0}, "how_its_cells_were_made": "The learned potential PET-OMat-S 1.0 cooled 4 melts of about 100 atoms (starting temperature 2500 to 2700 K) at 68 to 74 K/ps, with its pressure corrected to DFT's, to 45% of their starting temperature, and then to 300 K in a few ps. VASP, in r²SCAN at one k-point, with collinear spin from a ferromagnetic start, then relaxed each glass's atoms and volume at 0 K. So fast a quench leaves more disorder than a real glass has, and the composition may really crystallise or unmix.", "cell": "Number 3 of 4. One cell's values scatter about the glass's.", "atoms_in_the_cell": {"B": 11, "Co": 5, "Fe": 87}, "structure": {"method": "A learned potential's quench, relaxed in r²SCAN by VASP.", "cubic_cell_side_angstrom": 10.498, "positions_angstrom": {"B": [[1.75, 8.82, 1.03], [0.49, 9.64, 2.19], [3.7, 7.01, 2.9], [8.75, 3.51, 8.07], [3.27, 8.57, 6.59], [6.02, 7.48, 4.91], [0.42, 2.4, 3.52], [7.69, 0.67, 8.82], [5.21, 3.89, 5.39], [8.63, 6.42, 6.6], [5.96, 4.72, 8.36]], "Co": [[7.29, 1.01, 5.09], [6.71, 1.55, 2.53], [4.77, 5.8, 1.55], [1.71, 7.04, 7.06], [3.58, 0.9, 8.49]], "Fe": [[3.04, 4.22, 0.69], [1.98, 2.0, 5.23], [8.53, 1.67, 7.14], [3.28, 4.0, 4.84], [7.86, 5.31, 8.26], [8.51, 7.72, 8.43], [4.94, 5.75, 4.24], [4.03, 8.34, 4.45], [9.15, 4.17, 3.73], [8.29, 7.6, 2.32], [9.41, 4.18, 9.96], [8.92, 1.72, 3.34], [3.01, 9.64, 10.11], [6.88, 4.79, 10.41], [5.49, 9.59, 5.86], [9.17, 6.5, 10.24], [7.02, 3.36, 4.42], [9.99, 8.32, 6.7], [4.69, 3.49, 2.99], [7.77, 9.91, 7.0], [6.54, 3.23, 6.89], [0.01, 7.8, 1.45], [5.55, 3.0, 0.85], [2.62, 5.22, 2.77], [3.32, 7.43, 8.67], [0.75, 7.79, 9.45], [10.09, 8.37, 3.98], [9.45, 10.4, 5.34], [7.24, 2.67, 9.28], [8.03, 0.7, 0.48], [4.89, 8.14, 10.42], [6.84, 9.27, 9.24], [2.41, 2.52, 2.7], [1.65, 4.59, 6.6], [10.44, 6.26, 5.45], [5.9, 0.99, 7.53], [3.95, 8.99, 1.98], [0.73, 0.38, 3.78], [4.7, 9.31, 8.1], [3.34, 0.21, 6.31], [5.88, 7.52, 2.8], [10.01, 2.4, 5.44], [3.99, 2.57, 6.7], [0.3, 6.14, 3.06], [7.08, 7.77, 6.61], [10.23, 5.83, 7.96], [9.53, 1.81, 9.43], [6.93, 7.07, 0.38], [2.75, 6.99, 0.71], [3.2, 0.1, 3.91], [7.97, 6.33, 4.42], [4.46, 5.44, 9.73], [0.25, 9.94, 0.11], [5.77, 10.07, 3.58], [4.14, 4.99, 7.2], [3.32, 1.88, 0.18], [6.75, 4.9, 2.47], [2.18, 0.26, 1.66], [1.91, 8.25, 3.08], [8.89, 4.36, 6.16], [8.7, 8.82, 0.17], [8.89, 9.99, 2.49], [1.51, 9.1, 5.43], [8.24, 3.02, 1.27], [7.71, 8.87, 4.52], [4.91, 3.04, 9.01], [0.98, 4.22, 4.37], [5.57, 0.66, 10.08], [2.58, 3.1, 8.53], [5.9, 6.88, 8.53], [0.77, 5.62, 0.56], [4.65, 7.17, 6.48], [0.64, 0.77, 6.95], [6.5, 9.45, 1.38], [1.08, 3.17, 10.37], [9.59, 10.02, 8.54], [0.02, 1.45, 1.42], [4.55, 0.91, 1.99], [0.33, 3.81, 2.0], [1.38, 1.01, 9.33], [2.01, 5.39, 9.01], [8.91, 5.37, 1.68], [5.0, 1.72, 4.72], [0.28, 3.13, 7.83], [1.85, 9.41, 7.95], [2.44, 6.44, 4.88], [6.47, 5.51, 6.2]]}}, "density": {"method": "The volume that VASP's r²SCAN gave after the learned potential's quench.", "known_error": "Against 31 measured amorphous metals it was 3% high on average, and its root-mean-square error in a change was 9%.", "g_per_cm3": 7.57}}